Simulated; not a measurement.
{"formula": "La2Cu3Ga", "space_group": "Fmmm", "property": "surface energy and work function", "of": {"face": "(0 0 1)", "terminations": ["CuGa, with 2 Cu at 1.26 Å beneath it as cut", "2 La, with CuGa at 1.27 Å beneath it as cut"]}, "method": {"name": "r²SCAN on a slab", "program": "dft", "known_error": "In our r²SCAN tests, work functions were 0.2 eV too low on average and up to 0.7 (37 faces of 16 crystals), and five elements' mean surface energies within 21% of measurement; compounds' are untested."}, "notes": ["The surface stress is rough: in our test on one face of a metal, it went from 0.8 to 1.9 N/m with the mesh and the thickness.", "The cut breaks 23.2 La–Cu (3.19 to 3.22 Å), 11.6 La–Ga (3.21 Å) and 5.8 Cu–Ga (2.53 Å) bonds per nm², for the two new faces together.", "The slab's two sides differ, so its energy and stress are their means, and any pair of numbers is in the order of the terminations.", "The slab is bare and stoichiometric. A learned potential (PET-OMat) chose its cut and starting positions, from which r²SCAN relaxed it, with its middle held. A reconstruction may have been missed, and no other thickness was tried."], "values": {"mean_surface_energy_J_per_m2": 1.24, "work_function_eV": [4.03, 2.62], "mean_tensile_surface_stress_averaged_over_directions_N_per_m": 0.9, "outer_atoms_move_out_from_slab_middle_A": [{"Cu": -0.24, "Ga": -0.11}, {"La": -0.26}]}, "structure": {"cell": {"a": 7.973, "b": 8.632, "c": 15.084}, "sites": [["La", "8f", 0.25, 0.25, 0.25], ["La", "8g", 0.2381, 0, 0], ["Cu", "8i", 0, 0, 0.1675], ["Cu", "16m", 0, 0.2482, 0.4173], ["Ga", "8i", 0, 0, 0.3353]], "relaxed_in": "r²SCAN", "starting_structure": "a calculated one from the Alexandria database", "slab": {"atoms": 48, "thickness_A": 15.1, "surface_cell": {"a": 7.97, "b": 8.63, "gamma": 90.0}}}, "ground_state": {"method": "r²SCAN", "program": "dft", "energy_above_hull_meV_per_atom": 37, "magnetic_order": "none"}, "notes_on_the_results": {"notes": ["Relaxing forms new Cu–Ga bonds of 2.48 Å in place of severed ones, and doubles the face's cell.", "Another cut of this face gives 1.23 J/m², as the mean of its two sides."]}, "run_times": {"this_property": ["The learned potential PET-OMat, first guess at the structure, which DFT may not use (12 atoms): 12 s on 4 vCPUs (Intel Xeon).", "The learned potential PET-OMat, screening and relaxations of candidate slabs, 3 runs (at most 112 atoms): from 54 s (1 face) to 4.0 min (13 faces) on 16 vCPUs, summing to 6.1 min.", "r²SCAN relaxation in a fixed cell, 5 runs (cell with vacuum): from 3.6 min (24 atoms, 35 k-points, 4 steps) to 44 min (48 atoms, 28 k-points, 6 steps) on 16 vCPUs, summing to 91 min.", "r²SCAN single point, 9 runs: from 70 s (12 atoms, 784 k-points) to 17 min (48 atoms, 50 k-points, cell with vacuum) on 16 vCPUs, summing to 46 min.", "Together these used 38 vCPU-hours.", "These runs were for 5 cuts of its faces together."]}}